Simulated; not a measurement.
{"formula": "Sb2SeS2", "space_group": "R-3m", "property": "phonon spectrum", "method": {"name": "harmonic phonons by finite displacements in r²SCAN+rVV10", "program": "Our DFT code for the forces and phonopy 4.13 for the interpolation, with our own scripts for the force constants and sums", "known_error": "In our tests of r²SCAN, 11 of 136 crystals with a measured structure had an imaginary mode, and in 7 crystals whose lowest mode was at 20i to 73i cm⁻¹, VASP's lay within 9 cm⁻¹ of it."}, "notes": ["The force constants are from frozen waves at 4 distinct wavevectors, on a superlattice that is at least 7 Å across.", "The LO–TO splitting is from Born charges and ε∞ found by perturbation theory in our DFT code with r²SCAN.", "The zone's boundary is listed only where a wave doubles the cell.", "The dispersion's lines are in the reciprocal axes of the conventional cell, and run from Γ up to the wave that doubles the primitive cell. A point with * is interpolated, which is least sure for the lowest branches, and can make a real mode imaginary. At ζ = 0 the longitudinal modes have their shift for that direction. On a superlattice under 10 Å across, a low mode with * can be off by half or more, as one was in our test of HfVGe.", "A negative frequency is an imaginary one.", "Wavevectors q are in the reciprocal axes of the conventional cell.", "The values leave out spin–orbit coupling.", "The remaining notes are on the crystal's structure and ground state.", "Without spin–orbit coupling, a narrow gap in r²SCAN+rVV10 of a compound of Sb, Te, Hg or Tl can be too wide as well as too narrow.", "With spin–orbit coupling a gap in r²SCAN+rVV10 is usually too narrow, so it needn't be nearer the real one than the gap without."], "caution": "Some of these results are doubtful; see the notes after them.", "values": {"has_imaginary_modes": true, "most_imaginary_frequency_cm-1": -42, "most_imaginary_at": "q = (0, 1/2, 1)", "highest_frequency_cm-1": 280, "optical_frequencies_at_gamma_cm-1": [54, 54, 59, 59, 105, 164, 166, 166, 193, 193, 249, 280], "frequencies_at_zone_boundary_cm-1": {"q = (0, 1/2, 1)": [-42, 40, 69, 75, 83, 86, 108, 130, 134, 146, 171, 180, 192, 235, 242], "q = (1/2, 0, 1/2)": [-35, 6, 70, 76, 76, 82, 111, 132, 143, 153, 162, 178, 188, 227, 248], "q = (0, 0, 3/2)": [16, 16, 32, 53, 53, 81, 81, 98, 175, 175, 176, 182, 182, 262, 276]}, "dispersion_cm-1": {"(ζ, 0, 0)": {"ζ = 0": [0, 0, 0, 54, 54, 59, 105, 144, 164, 166, 193, 193, 249, 251, 280], "ζ = 3/8*": [-31, 44, 65, 71, 91, 94, 120, 131, 141, 141, 165, 192, 194, 234, 251], "ζ = 3/4*": [34, 54, 60, 63, 94, 111, 112, 142, 147, 150, 161, 200, 226, 246, 257], "ζ = 9/8*": [22, 37, 54, 55, 76, 89, 95, 149, 154, 162, 181, 190, 234, 257, 270], "ζ = 3/2": [-42, 40, 69, 75, 83, 86, 108, 130, 134, 146, 171, 180, 192, 235, 242]}, "(ζ, ζ, 0)": {"ζ = 0": [0, 0, 0, 54, 54, 59, 105, 144, 164, 166, 193, 193, 249, 251, 280], "ζ = 1/6*": [29, 48, 62, 74, 96, 110, 116, 132, 139, 144, 164, 205, 217, 235, 254], "ζ = 1/4*": [44, 46, 74, 77, 93, 112, 119, 128, 134, 143, 155, 173, 190, 228, 234], "ζ = 1/3*": [51, 52, 83, 84, 93, 113, 124, 124, 134, 144, 148, 164, 173, 223, 223], "ζ = 1/2": [-42, 40, 69, 75, 83, 86, 108, 130, 134, 146, 171, 180, 192, 235, 242]}, "(0, 0, ζ)": {"ζ = 0": [0, 0, 0, 54, 54, 59, 59, 105, 166, 166, 174, 193, 193, 258, 280], "ζ = 3/8*": [8, 8, 12, 54, 54, 62, 62, 104, 167, 167, 174, 192, 192, 259, 280], "ζ = 3/4*": [13, 13, 22, 53, 53, 70, 70, 102, 169, 169, 175, 189, 189, 260, 279], "ζ = 9/8*": [16, 16, 30, 53, 53, 78, 78, 99, 172, 172, 175, 185, 185, 261, 277], "ζ = 3/2": [16, 16, 32, 53, 53, 81, 81, 98, 175, 175, 176, 182, 182, 262, 276]}}, "density_of_states": {"bin_width_cm-1": 20, "percent_of_modes": [1, 4, 9, 11, 10, 9, 10, 13, 7, 6, 3, 8, 5, 1, 0], "percent_imaginary": 2.0}, "mean_frequency_cm-1": null, "zero_point_energy_meV_per_atom": null, "vibrational_entropy_J_per_K_mol_atoms": null, "isochoric_heat_capacity_J_per_K_mol_atoms": null}, "structure": {"cell": {"a": 3.938, "c": 28.288}, "sites": [["Sb", "6c", 0, 0, 0.4013], ["Se", "3a", 0, 0, 0], ["S", "6c", 0, 0, 0.2158]], "relaxed_in": "r²SCAN+rVV10", "starting_structure": "a calculated one from the Open Quantum Materials Database"}, "ground_state": {"method": "r²SCAN+rVV10", "program": "our DFT code", "energy_above_hull_meV_per_atom": 76, "magnetic_order": "none"}, "notes_on_the_results": {"notes": ["There are imaginary modes at 2 of the 4 wavevectors that were calculated. The lowest calculated mode is 42i cm⁻¹ at q = (0, 1/2, 1). It has 86% of its kinetic energy on Sb, and moves the atoms mostly along c. Sb moves furthest. So the crystal would distort at 0 K, unless zero-point motion prevents it. Heat can make such a structure stable, which harmonic phonons can't show.", "The optical frequencies at Γ are without the shift of the longitudinal modes, which takes none above the highest.", "The sums over the modes don't count as values, since they need every mode to be real. With every imaginary mode, which is 2.0% of all, taken as a real one of the same size, the sums over the zone give a mean frequency of 132 cm⁻¹, a zero-point energy of 24.5 meV per atom, and at 298 K an entropy of 40.9 and a heat capacity of 23.9 J/(K·mol of atoms)."]}, "run_times": {"this_property": ["Our DFT code, r²SCAN+rVV10 single point (5 atoms, 512 k-points): 10 s on 4 vCPUs (AMD EPYC).", "Our DFT code, r²SCAN+rVV10 single point, 21 runs: from 10 s (5 atoms, 512 k-points) to 23 s (10 atoms, 256 k-points) on 16 vCPUs (AMD EPYC), summing to 5.7 min.", "Our DFT code, r²SCAN DFPT permittivity and Born charges with their ground state (5 atoms, 392 k-points, further k-points of its own for the field's response): 21 s on 16 vCPUs (AMD EPYC).", "phonopy, phonon spectrum and thermal properties from given force constants (5 atoms): 2 s on 4 vCPUs (Intel Xeon).", "phonopy, phonon density of states from given force constants (5 atoms): 2 s on 4 vCPUs (Intel Xeon).", "phonopy, phonon dispersion from given force constants (5 atoms): 2 s on 4 vCPUs (Intel Xeon).", "Together these used 97 vCPU-minutes."]}}